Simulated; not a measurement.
{"formula": "PuHBr2", "space_group": "R3m", "property": "band gap", "method": {"name": "HSE06, without phonons or spin–orbit coupling", "program": "dft", "known_error": "We have no test on such magnets, and in our tests on four magnetic dioxides of actinides HSE06 missed the measured gap by 0.3 eV on average."}, "notes": ["The least direct gap is taken within one spin.", "Whether the gap is direct is judged in the zone of the magnetic cell, which is 4 times as large as the crystal's primitive cell and folds its bands.", "Spin–orbit coupling, which is left out, splits the 5f bands of plutonium, and may change this gap markedly.", "HSE06 with spin–orbit coupling isn't set up here for magnets.", "The remaining notes are on the crystal's structure and ground state.", "A partly filled 5f shell has several states in r²SCAN, and a calculation can end in one that is up to 0.1 eV per atom above the lowest, with another gap and another ranking of the magnetic orders.", "r²SCAN puts the filled 5f levels of plutonium too high and the empty ones too low, so the real gap may be much wider than r²SCAN's, as it was by 1.5 to 2 eV in our tests of three dioxides. Spin–orbit coupling, which is left out, splits the 5f bands of plutonium, and may change the band gap markedly.", "r²SCAN+rVV10 can choose the wrong magnetic order, or give one to a crystal that really has none."], "caution": "The crystal's structure or ground state is in some doubt; see the notes after the results.", "structure": {"cell": {"a": 3.936, "c": 20.999}, "sites": [["Pu", "3a", 0, 0, 0], ["H", "3a", 0, 0, 0.3332], ["Br", "3a", 0, 0, 0.5744], ["Br", "3a", 0, 0, 0.7589]], "relaxed_in": "r²SCAN+rVV10", "starting_structure": "a calculated one from the Alexandria database"}, "values": {"band_gap_eV": 3.18, "gap_type": "between opposite spins", "least_direct_gap_eV": 3.19, "band_gap_with_spin_orbit_eV": null}, "ground_state": {"method": "r²SCAN+rVV10", "program": "dft", "energy_above_hull_meV_per_atom": 0, "band_gap_eV": 0.65, "magnetic_order": "ferrimagnetic"}, "notes_on_the_results": {"notes": ["The valence top is in the spin of the positive moments, and the conduction bottom in the other.", "The remaining notes are on the crystal's structure and ground state.", "The crystal's relaxation began in space group Cm with 4 atoms in the primitive cell, and ended within 0.03 Å of the higher symmetry of space group R3m.", "The ground state's moments on plutonium are the spins alone, without the orbital moments that spin–orbit coupling brings. The real moments on plutonium, and their order, may be quite different, or they may vanish.", "Its opposed Pu moments are equal, as in an antiferromagnet, and it counts as ferrimagnetic only because the cell that was calculated lacks the symmetry that relates their sites in the structure that is given.", "In its magnetic order, a distortion shifts atoms by up to 0.05 Å, which is averaged out in the structure that is given."]}, "run_times": {"this_property": ["HSE06 single point with band energies, 2 runs (16 atoms, 3×3×3 k-mesh, bands at 8 k-points, spin-polarised): 47 to 82 min each on 16 vCPUs (Intel Xeon).", "PBEsol+U single point, 2 runs (16 atoms, 8 k-points, spin-polarised): 28 s to 4.6 min each on 4 vCPUs (Intel Xeon).", "PBEsol+U search for the lowest filling of the orbitals (16 atoms, 8 k-points, spin-polarised, light settings): 6.3 min on 4 vCPUs (Intel Xeon).", "Together these used 35 vCPU-hours."]}}